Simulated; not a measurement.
{"formula": "MoP", "space_group": "P-6m2", "property": "surface energy and work function", "of": {"face": "(1 0 -1 1)", "terminations": ["P, with Mo at 0.35 Å beneath it as cut", "Mo, with P at 0.35 Å beneath it as cut"]}, "method": {"name": "r²SCAN on a slab", "program": "dft", "known_error": "In our r²SCAN tests, work functions were 0.2 eV too low on average and up to 0.7 (37 faces of 16 crystals), and five elements' mean surface energies within 21% of measurement; compounds' are untested."}, "notes": ["The surface stress is rough: in our test on one face of a metal, it went from 0.8 to 1.9 N/m with the mesh and the thickness.", "The cut breaks 21.9 Mo–Mo (3.18 to 3.23 Å) and 21.9 Mo–P (2.45 Å) bonds per nm², for the two new faces together.", "The slab's two sides differ, so its energy and stress are their means, and any pair of numbers is in the order of the terminations.", "The slab is bare and stoichiometric. A learned potential (PET-OMat) chose its cut and starting positions, from which r²SCAN relaxed it, with its middle held. A reconstruction may have been missed, and no other thickness was tried."], "values": {"mean_surface_energy_J_per_m2": 2.11, "work_function_eV": [4.88, 4.33], "mean_tensile_surface_stress_averaged_over_directions_N_per_m": 3.4, "outer_atoms_move_out_from_slab_middle_A": [{"P": 0.06}, {"Mo": -0.17}]}, "structure": {"cell": {"a": 3.235, "c": 3.182}, "sites": [["Mo", "1a", 0, 0, 0], ["P", "1d", "1/3", "2/3", 0.5]], "relaxed_in": "r²SCAN", "starting_structure": "a measured one from the Crystallography Open Database", "slab": {"atoms": 14, "thickness_A": 14.7, "surface_cell": {"a": 3.23, "b": 4.54, "gamma": 69.1}}}, "ground_state": {"method": "r²SCAN", "program": "dft", "energy_above_hull_meV_per_atom": 0, "magnetic_order": "none"}, "run_times": {"this_property": ["The learned potential PET-OMat, first guess at the structure, which DFT may not use (2 atoms): 10 s on 4 vCPUs (AMD EPYC).", "The learned potential PET-OMat, screening and relaxations of candidate slabs, 3 runs (at most 112 atoms): from 19 s (1 face) to 70 s (12 faces) on 16 vCPUs, summing to 1.9 min.", "r²SCAN relaxation in a fixed cell, 4 runs (cell with vacuum): from 9 s (10 atoms, 144 k-points, 4 steps) to 77 s (14 atoms, 144 k-points, 4 steps) on 16 vCPUs, summing to 2.9 min.", "r²SCAN single point, 3 runs (cell with vacuum): from 20 s (14 atoms, 289 k-points) to 22 s (12 atoms, 289 k-points) on 16 vCPUs, summing to 64 s.", "r²SCAN single point, 5 runs: from 4 s (2 atoms, 6,069 k-points) to 50 s (2 atoms, 8,959 k-points) on 4 vCPUs (AMD EPYC), summing to 95 s.", "Together these used 1.7 vCPU-hours.", "These runs were for 4 cuts of its faces together."]}}